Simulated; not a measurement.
{"formula": "Sc2TaCo2", "space_group": "Immm", "property": "magnetocrystalline anisotropy and orbital moments", "method": {"name": "r²SCAN with spin–orbit coupling, in the projected form, by second variation, summed by tetrahedra", "program": "dft", "known_error": "On 20 ferromagnetic metals in our tests, given their measured structures and orders, it had the measured easy direction for 16 and the anisotropy constant within a factor of two for 10, but another order can reverse its sign. r²SCAN has no unique form for spins that can tilt. On 60 random magnets with small cells, in the DFT code but with smearing, older PAW data and coarser k-meshes, the spin–orbit part in its multicollinear form, which we trust less, differed from the projected form's by a median of 21%, and had the other sign for 6. In the projected form, second variation came within 10% of self-consistent runs for 56 of the 58 of those that had both."}, "notes": ["With so heavy an element, second variation can be a third off a self-consistent result.", "The anisotropy is for 0 K, and includes the dipolar energy. We haven't tested the orbital moments against measurements.", "The remaining notes are on the crystal's structure and ground state.", "r²SCAN puts the magnetic metals Cr, Fe and Co too low in energy beside many of their compounds, so one that has been made can seem unstable, most of all where that element is among its competing phases."], "caution": "The crystal's structure or ground state is in some doubt; see the notes after the results.", "structure": {"cell": {"a": 3.838, "b": 5.215, "c": 8.403}, "sites": [["Sc", "4i", 0, 0, 0.2927], ["Ta", "2b", 0, 0.5, 0.5], ["Co", "4g", 0, 0.2858, 0]], "relaxed_in": "r²SCAN", "starting_structure": "a calculated one from the Alexandria database"}, "values": {"anisotropy_constant_MJ_per_m3": 0.34, "anisotropy_energy_meV_per_magnetic_atom": 0.09, "easy_axis": "a", "hard_axis": "b", "direction_is_clear_of_the_k_point_error": true, "orbital_moments_μB": {"spins along a": {"Sc": -0.006, "Co": 0.026}, "spins along c": {"Sc": -0.003, "Co": 0.021}}}, "ground_state": {"method": "r²SCAN", "program": "dft", "energy_above_hull_meV_per_atom": 133, "magnetic_order": "antiferromagnetic", "kind_of_order_is_decided_in_this_method": false}, "notes_on_the_results": {"notes": ["In the calculated order, spins are parallel out to 2.98 Å, and opposed in all of the Co–Co pairs at 3.84 Å and in all at 4.44 Å. The real crystal's pattern can be another.", "Spin–orbit coupling is added to the collinear state by second variation. In r²SCAN the spin moments within atomic spheres are Sc ±0.05, Co ±0.48 μB.", "The easiest direction is a. Spins along c cost 0.090 meV per magnetic atom more, and along b, the hardest, 0.183. The barrier between the first two is K = 0.343 MJ/m³, to within about 0.021 from the k-points and how they are summed. The order has less symmetry than the crystal, and this is for the domain whose spins are reversed by the shortest step along [1 1 −1] and kept by that along [111].", "In meV per magnetic atom, the energy along c less that along a is made of +0.087 from spin–orbit coupling in second variation with smearing, +0.003 from removing the smearing and −0.001 from the dipolar fields between the atoms (without a sample's shape). Half the change in each element's spin–orbit energy is Sc −0.004, Ta +0.050, Co +0.038. That splits what two elements cause together equally between them, and would add up to the first part if second order were exact.", "Orbital moments are means over a site's atoms, projected on orthogonalised (Löwdin) atomic orbitals, in second variation, and positive where parallel to the atom's spin.", "The dipolar part is summed over the spin density of the run without spin–orbit coupling. It leaves out each atom's field on itself, taking an atom to be all the points that lie nearest to it.", "In its projected form, r²SCAN sees the spin density only along the direction that is being tested, so a tilt of the spins away from that direction has no exchange field.", "The finest k-mesh has 1,920 points. The directions' energies are summed on it by tetrahedra, which have no smearing but converge more slowly with the k-mesh. The density, the spin and orbital moments and the elements' shares have a Gaussian smearing of 0.1 eV. The PAW data and the cutoff, of 561 eV, are the defaults of the DFT code.", "The remaining notes are on the crystal's structure and ground state.", "The magnetic order is undecided, since the lowest states are too close to rank with confidence. DFT often gives a metal weak moments that the real one lacks, so this one's may not be real."]}, "run_times": {"this_property": ["r²SCAN single point (10 atoms, 240 k-points, spin-polarised): 41 s on 8 vCPUs (Intel Xeon).", "NumPy and SciPy, dipolar sum over the spin density: 4 s on 8 vCPUs (Intel Xeon).", "r²SCAN single point with force-theorem magnetic anisotropy, continued from the converged state (10 atoms, 240 k-points, 1,920-point k-mesh for the non-self-consistent bands, spin-polarised): 5.6 min on 8 vCPUs (Intel Xeon).", "Together these used 51 vCPU-minutes."]}}